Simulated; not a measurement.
{"formula": "WS2", "space_group": "P-6m2", "property": "infrared spectrum", "method": {"name": "r²SCAN+rVV10, from the harmonic vibrations at Γ and the Born charges, with the response to a field in r²SCAN", "program": "dft", "known_error": "In our tests of r²SCAN on 200 measured infrared and Raman lines of 41 crystals, half of the frequencies were within 1.6% and nine in ten within 7%, soft ones worst, but no intensity was compared with a measurement."}, "notes": ["By symmetry, the optical modes are 4A1′ + 4E″, seen in Raman spectra alone; 4A2″, seen in infrared spectra alone; and 4E′, seen in both Raman and infrared spectra.", "Only a few kinds of bond are examined in naming a mode's motion, so it may also stretch others.", "The lines are at their harmonic, transverse frequencies. Stability away from Γ wasn't calculated. Intensities are areas, averaged over directions and for a mole of the formula as it's written. A relative one has the largest as 100, and is null where symmetry forbids the line. Brackets give the direction of the field that is absorbed. Only the main shares of the kinetic energy are given.", "The values leave out spin–orbit coupling.", "The remaining notes are on the crystal's structure and ground state.", "The gap in r²SCAN+rVV10 is typically 20 to 30% too narrow, by our tests."], "caution": "Some of these results are doubtful; see the notes after them.", "values": {"infrared_active_lines": 8, "strongest_line_cm-1": 356, "its_intensity_km_per_mol": 5.49, "total_intensity_km_per_mol": 8.13, "highest_polar_longitudinal_frequency_cm-1": 442, "lines": [{"frequency_cm-1": 5, "symmetry": "E″", "relative_intensity": null, "raman_active": true, "kinetic_energy": "W 74%, S 26%"}, {"frequency_cm-1": 22, "symmetry": "E′ (⊥ c)", "relative_intensity": 0, "raman_active": true, "kinetic_energy": "W 74%, S 26%"}, {"frequency_cm-1": 33, "symmetry": "A1′", "relative_intensity": null, "raman_active": true, "kinetic_energy": "W 75%, S 25%"}, {"frequency_cm-1": 37, "symmetry": "A2″ (∥ c)", "relative_intensity": 0, "raman_active": false, "kinetic_energy": "W 75%, S 25%"}, {"frequency_cm-1": 296, "symmetry": "E″", "relative_intensity": null, "raman_active": true, "kinetic_energy": "S 100%"}, {"frequency_cm-1": 297, "symmetry": "E′ (⊥ c)", "relative_intensity": 0, "raman_active": true, "kinetic_energy": "S 100%"}, {"frequency_cm-1": 297, "symmetry": "E″", "relative_intensity": null, "raman_active": true, "kinetic_energy": "S 100%"}, {"frequency_cm-1": 356, "symmetry": "E″", "relative_intensity": null, "raman_active": true, "kinetic_energy": "S 74%, W 26%", "motion": "stretches W–S"}, {"frequency_cm-1": 356, "symmetry": "E′ (⊥ c)", "relative_intensity": 100, "raman_active": true, "kinetic_energy": "S 74%, W 26%", "motion": "stretches W–S"}, {"frequency_cm-1": 356, "symmetry": "E′ (⊥ c)", "relative_intensity": 23, "raman_active": true, "kinetic_energy": "S 74%, W 26%", "motion": "stretches W–S"}, {"frequency_cm-1": 422, "symmetry": "A1′", "relative_intensity": null, "raman_active": true, "kinetic_energy": "S 100%", "motion": "stretches W–S"}, {"frequency_cm-1": 422, "symmetry": "A2″ (∥ c)", "relative_intensity": 0, "raman_active": false, "kinetic_energy": "S 100%", "motion": "stretches W–S"}, {"frequency_cm-1": 426, "symmetry": "A1′", "relative_intensity": null, "raman_active": true, "kinetic_energy": "S 100%", "motion": "stretches W–S"}, {"frequency_cm-1": 438, "symmetry": "A2″ (∥ c)", "relative_intensity": 25, "raman_active": false, "kinetic_energy": "S 74%, W 26%", "motion": "stretches W–S"}, {"frequency_cm-1": 441, "symmetry": "A1′", "relative_intensity": null, "raman_active": true, "kinetic_energy": "S 75%, W 25%", "motion": "stretches W–S"}, {"frequency_cm-1": 442, "symmetry": "A2″ (∥ c)", "relative_intensity": 0, "raman_active": false, "kinetic_energy": "S 75%, W 25%", "motion": "stretches W–S"}]}, "structure": {"cell": {"a": 3.169, "c": 19.319}, "sites": [["W", "1a", 0, 0, 0], ["W", "2h", "1/3", "2/3", 0.3233], ["S", "2g", 0, 0, 0.2424], ["S", "2g", 0, 0, 0.4042], ["S", "2h", "1/3", "2/3", 0.0809]], "relaxed_in": "r²SCAN+rVV10", "starting_structure": "a calculated one from the Alexandria database"}, "ground_state": {"method": "r²SCAN+rVV10", "program": "dft", "energy_above_hull_meV_per_atom": 8, "magnetic_order": "none"}, "notes_on_the_results": {"notes": ["The Born charges, as means over directions and each element's atoms, are −0.36 for W and 0.18 for S.", "The lowest vibration at Γ, at 5 cm⁻¹, is too near zero to tell whether the crystal would distort.", "In this method a strain lowers the structure's energy, so it is mechanically unstable, and these values are for it undistorted.", "The remaining notes are on the crystal's structure and ground state.", "The crystal lies 8 meV per atom above another structure of this formula, a measured one (COD 9012191) in space group P6_3/mmc."]}, "run_times": {"this_property": ["r²SCAN+rVV10 finite-difference Γ-point phonons with their ground state (9 atoms, 162 k-points): 37 s on 16 vCPUs (AMD EPYC).", "r²SCAN DFPT permittivity and Born charges with their ground state (9 atoms, 162 k-points, further k-points of its own for the field's response): 20 s on 16 vCPUs (AMD EPYC).", "Together these used 15 vCPU-minutes."]}}